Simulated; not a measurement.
{"formula": "Cu2ZnSiSe4", "space_group": "Pmn2_1", "property": "point defect", "of": {"defect": "interstitial H"}, "method": {"name": "r²SCAN supercell at one k-point, searched from several starting structures in PBEsol, corrected for its size, and set against HSE06's band edges, with the energies of the states that are stable or nearly so from a larger supercell of 160 atoms", "program": "VASP 6.6.1, with our DFT code for the band edges and the permittivity, and pydefect 0.10.1 for the correction", "known_error": "Hydrogen's levels were 0.07 eV from measured ones on average in eight semiconductors; formation energies were 0.5 eV off for Schottky and Frenkel pairs, nearly all in halides, and a like calculation of neutral oxygen vacancies was 0.8 eV off; those tests had no larger supercell."}, "notes": ["Charges from +1 to −1 were calculated, in a supercell of 64 atoms whose images lie 12.1 Å apart. There, at one mean-value k-point, away from Γ, VASP relaxed 35 defect structures with PBEsol, and then, with r²SCAN, the best at each charge that the defect held. A relaxation stops, often at its first step in the second functional, once it is predicted to gain under 4 meV more in the first or 8 meV in the second, and that gain is counted. One that runs out of steps may have up to 50 meV left. The size correction (after Kumagai and Oba) uses a static permittivity of 9.5 to 10.4 by axis.", "H₂ is taken as no richer than at 1000 K and 1 bar, and all else is at 0 K.", "Only its likeliest places were calculated, so a lower one may have been missed. Only the nearest neighbours are listed, so longer bonds may be left out.", "The remaining notes are on the crystal's structure and ground state.", "r²SCAN puts Cu's and Ag's filled d levels too high, so such a compound's gap is typically 0.6 to 1.1 eV too narrow, and can close."], "caution": "Some of these results are doubtful; see the notes after them.", "structure": {"cell": {"a": 7.738, "b": 6.772, "c": 6.452}, "sites": [["Cu", "4b", 0.2478, 0.1732, 0], ["Zn", "2a", 0, 0.3484, 0.4898], ["Si", "2a", 0, 0.6687, 0.9899], ["Se", "2a", 0, 0.3493, 0.8726], ["Se", "2a", 0, 0.6813, 0.3471], ["Se", "4b", 0.2399, 0.8369, 0.8703]], "relaxed_in": "r²SCAN", "starting_structure": "a calculated one from the Materials Project"}, "values": {"host_band_gap_eV": 1.68, "stable_charges": [1, -1], "transition_levels": [{"charges": "+1/-1", "above_valence_band_eV": 0.67, "below_conduction_band_eV": 1.0}], "formation_energy_with_fermi_level_at_valence_band_top_eV": {"+1": 1.25, "-1": 2.6}, "formation_energy_with_fermi_level_in_mid_gap_eV": 1.76, "growth_for_these_energies": {"favours_the_defect": "most", "chemical_potentials_from_elements_at_0_K_eV": {"H": -0.71}, "in_equilibrium_with": ["H₂ gas at 1000 K and 1 bar"]}}, "ground_state": {"method": "r²SCAN", "program": "our DFT code", "energy_above_hull_meV_per_atom": 4, "magnetic_order": "none"}, "notes_on_the_results": {"notes": ["Aligned by the mean electrostatic potential, HSE06's valence-band top lies 0.59 eV below r²SCAN's, and its conduction-band bottom 0.16 eV above r²SCAN's, whose gap is 0.92 eV with the supercell's settings. Unless it is said below, a deep level stays put while those edges move, so its depth changes by that edge's shift.", "With r²SCAN, VASP also relaxed the states that are stable or nearly so in a larger supercell, of 160 atoms whose images lie 15.5 Å apart, and corrected them likewise. That changed their energies by 0.00 eV at +1 and −0.01 eV at −1. The results include those changes, while the structures and any other state's energy are the first cell's. Counting from the valence-band top, the first cell alone gave (+1/−1) at 0.67 eV.", "The level (+1/−1) takes more than one electron at once (negative U), and there the charge 0 lies 0.60 eV higher by a hydrogen-like estimate.", "At a charge of +1, it has 1 Se at 1.55 Å and 1 Cu at 1.80 Å. At a charge of −1, it has 1 Si at 1.51 Å.", "Another form of this crystal is 4 meV per atom lower, so this one may be unstable to a distortion that this supercell can't hold."]}, "run_times": {"this_property": ["Our DFT code, r²SCAN single point (16 atoms, 36 k-points): 20 s on 4 vCPUs (AMD EPYC).", "Our DFT code, HSE06 single point with band energies (16 atoms, 54 k-points, bands at 3 k-points): 4.3 min on 16 vCPUs (AMD EPYC).", "Our DFT code, r²SCAN single point with band energies (16 atoms, 54 k-points, bands at 4 k-points): 31 s on 4 vCPUs (Intel Xeon).", "Our DFT code, r²SCAN DFPT Γ-point phonons, permittivity and Born charges with their ground state (16 atoms, 72 k-points, further k-points of its own for the field's response): 24 min on 4 vCPUs (Intel Xeon Platinum 8259CL).", "pydefect, finite-size charge corrections, 35 runs: 2 to 3 s each on 4 vCPUs, summing to 75 s.", "Its runs, timed or not, include those on the perfect crystal, and any on an element, but not those behind its hull of competing phases."]}}